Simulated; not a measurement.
{"formula": "K2MnV2O7", "space_group": "P-42_1m", "property": "lattice thermal conductivity", "of": {"temperature_K": 600}, "method": {"name": "the phonons' Boltzmann equation with three-phonon, four-phonon and isotope scattering but none by spins, and wave-like tunnelling between branches, on forces from r²SCAN+U", "program": "The DFT code, phono3py 4.13 and FourPhonon 1.3, with our own scripts for the force constants", "known_error": "In our tests near 300 K, some in PBEsol, crystals that were too anharmonic for this method or had imaginary modes came out at 0.3 to 4 times the measured value."}, "notes": ["The crystal is taken as perfectly ordered, and any mixing of its elements on one kind of site, as in a solid solution, would usually lower the conductivity, and greatly if their masses differ widely.", "The forces are those of the antiferromagnetic state that was calculated, at 0 K. Heat that the spins carry is left out, and so is their scattering of phonons. That scattering would lower the lattice's part, above all where the spins are disordered. In our test at 300 K, MnF₂, MnO and MnTe, and NiO and Fe₂O₃ with a U, came out at 0.7 to 1.4 times their measured conductivities, but Cr₂O₃ at 3.4 times.", "An element's sites are numbered in the order in which the structure lists them.", "Wavevectors q are in the reciprocal axes of the conventional cell.", "The remaining notes are on the crystal's structure and ground state.", "In our tests on oxides of divalent Mn or Ni, the gap in r²SCAN with a U was mostly too narrow, by up to 1.8 eV.", "r²SCAN+U can choose the wrong magnetic order, or give one to a crystal that really has none."], "caution": "Some of these results are doubtful; see the notes after them.", "structure": {"cell": {"a": 8.607, "c": 5.527}, "sites": [["K", "4e", 0.1612, 0.6612, 0.4904], ["Mn", "2a", 0, 0, 0], ["V", "4e", 0.3597, 0.8597, 0.0566], ["O", "2c", 0, 0.5, 0.8401], ["O", "4e", 0.3549, 0.8549, 0.7582], ["O", "8f", 0.0877, 0.1852, 0.8215]], "relaxed_in": "r²SCAN+U (U = 1.7 eV on Mn and 1 eV on V)", "starting_structure": "a calculated one from the Materials Project"}, "values": {"conductivity_W_per_m_K": null}, "ground_state": {"method": "r²SCAN+U", "program": "dft", "energy_above_hull_meV_per_atom": 0, "magnetic_order": "antiferromagnetic"}, "notes_on_the_results": {"notes": ["The conductivity isn't settled, since at 600 K the calculated widths of its phonons are on average 24.7% of their frequencies, counting none as over 100%, and we trust this perturbation theory only up to 8%. Without four-phonon scattering, whose calculated rates are unsure once they are so high, the mean width would be 9.2%. The fitted force constants give no imaginary phonon.", "The solution itself came to 0.68 W/(m K), as a mean over directions. That and the figures below may be far off, and count as no values. In our tests, crystals that were too anharmonic mostly came out at 0.4 to 0.9 times their measured conductivities, but CuI at 4 times. The force constants were fitted to the forces in 58 randomly displaced supercells, with Born charges found by perturbation theory with PBEsol+U, on the crystal as relaxed in that, with a U of 3.9 eV on Mn and 2.4 eV on V.", "By direction, the solution came to 0.77 W/(m K) in the plane of a and b, and 0.50 along c.", "The heat capacity is 2.23 MJ/(m³ K). In displacements as large as classical thermal motion's, the cubic forces are 23% of the harmonic ones. The strongest bonds set that figure, which says little of a loosely held atom. Over all the modes, most of which carry little heat, the phonons' widths are on average 24.7% of their frequencies, and would be 9.2% without four-phonon scattering. Four-phonon collisions make 48% of the scattering of those that carry the heat.", "Half of the heat is carried by phonons below 53 cm⁻¹, and nine tenths below 831, in a spectrum that reaches 979 and whose widest gap runs from 527 to 762. Half is carried by free paths of over 0.67 nm, in modes that hold 1.3% of the heat capacity. Half is carried by phonons that are faster than 2.0 km/s, and half by those that live longer than 0.34 ps. These medians follow whichever modes still carry the heat, so more scattering can raise them.", "By frequency, in steps of 100 cm⁻¹ from zero, the shares of the heat are 60, 13, 9, 4, 3, 0, 0, 1 and 5%, with 5% above 900. By branch, counted from the lowest at each wavevector, the first 6 carry 12, 24, 13, 4, 0 and 2%, and the other 66 together 45%.", "These are the 8 modes with the largest shares of the heat on this mesh of 225 wavevectors, each with its number of equivalent wavevectors, its frequency, speed and lifetime, and their joint share: branch 2 at q = (1/5, 0, 0), ×4, 21 cm⁻¹, 2.6 km/s, 4.9 ps, 7.2%; branch 3 at q = (1/5, 0, 0), ×4, 37 cm⁻¹, 4.1 km/s, 1.8 ps, 6.9%; branch 1 at q = (1/5, 0, 1/9), ×8, 22 cm⁻¹, 2.1 km/s, 2.9 ps, 4.4%; branch 2 at q = (1/5, 0, 1/9), ×8, 26 cm⁻¹, 2.4 km/s, 2.1 ps, 4.2%; branch 3 at q = (0, 0, 1/9), ×2, 26 cm⁻¹, 3.8 km/s, 3.2 ps, 4.0%; branch 2 at q = (1/5, 1/5, 0), ×4, 26 cm⁻¹, 2.3 km/s, 3.7 ps, 3.4%; branch 4 at q = (1/5, 1/5, 0), ×4, 53 cm⁻¹, 3.9 km/s, 0.88 ps, 2.5%; branch 2 at q = (2/5, 0, 0), ×4, 40 cm⁻¹, 2.4 km/s, 1.7 ps, 1.5%. The modes nearest Γ also stand for the longer waves that the mesh misses, so their shares, and those of the lowest frequencies, depend on the mesh. The four-phonon rates are sampled at random, so the lifetime and share of a mode that is scattered mostly that way can be far off.", "It would be 40% higher without four-phonon scattering, the same with one isotope of each element, and the same by relaxation times, which treat every collision as resisting the flow. Tunnelling between modes gives 76% of it, or 0.52 W/(m K), which is left out of the shares of the heat above. Our own correction for the longest sound waves, which phono3py's mesh samples poorly, gives 4% of the conductivity. In grains of 100 nm, whose walls scatter every phonon, it is 0.67 W/(m K), or 99% as much. That includes 0.52 W/(m K) of tunnelling, which was calculated again with the walls' scattering added to the modes' widths. Of the heat in those grains, tunnelling aside, half is carried below 55 cm⁻¹ and nine tenths below 841, and the lowest three branches carry 48%. With tunnelling, the conductivity within such a grain is 0.76 W/(m K) along a, 0.76 along b and 0.50 along c. Tunnelling isn't calculated again for the mean values without four-phonon scattering and with one isotope of each element, but is held at 0.52 W/(m K).", "By the fitted force constants, the lowest optical mode at Γ is 53 cm⁻¹, with 53% of its kinetic energy on O (35% on O3 and 10% on O1), 17% on K, 17% on V and 14% on Mn; and the lowest mode of the waves that double the cell, at X, is 36 cm⁻¹, with 43% of its kinetic energy on O (27% on O3), 24% on V, 20% on K and 13% on Mn. Under 40 cm⁻¹ the fit can be off by tens of cm⁻¹, and can hide a weak instability. A mode can be low because its atoms are heavy, so these shares needn't show which atom is held most loosely.", "At 600 K its phonons are strongly damped. Heat then also shifts their frequencies, which is left out, and can change the value by a third or more. The widths and the four-phonon share may be too high, and the conductivity too low, since the crystal has stiff bonds, with phonons up to 979 cm⁻¹, and where such bonds swing, as in a molecular ion, this method can overstate four-phonon scattering.", "A separate calculation of its harmonic spectrum, by frozen waves, found no imaginary mode at its own wavevectors."]}, "run_times": {"this_property": ["Drawing of randomly displaced supercells: 3 s on 4 vCPUs (AMD EPYC).", "r²SCAN+U single point, 62 runs (spin-polarised): from 15 s (72 atoms, 3 k-points) to 67 s (120 atoms, 4 k-points) on 16 vCPUs (AMD EPYC), summing to 32 min.", "PBEsol+U single point, 2 runs (24 atoms, spin-polarised): 16 s (24 k-points) and 42 s (90 k-points) on 4 vCPUs (Intel Xeon 6975P-C).", "PBEsol+U relaxation (24 atoms, 24 k-points, spin-polarised, 5 steps): 21 s on 4 vCPUs (AMD EPYC 9R45).", "PBEsol+U single point with band energies, 2 runs (24 atoms, 90 k-points, spin-polarised): 46 s (bands at 27 k-points) and 66 s (bands at 16 k-points) on 4 vCPUs.", "PBEsol+U DFPT permittivity and Born charges with their ground state (24 atoms, 54 k-points, further k-points of its own for the field's response, spin-polarised): 51 s on 16 vCPUs (AMD EPYC).", "phono3py and FourPhonon, phonon Boltzmann transport with three-phonon scattering and randomly sampled four-phonon processes, after a fit of force constants to given forces (24 atoms, 225 three-phonon q-points): 2.7 min on 16 vCPUs (AMD EPYC).", "Together these used 9.7 vCPU-hours."]}}